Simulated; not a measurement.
{"formula": "LiUNpSe4", "space_group": "Imma", "property": "band gap", "method": {"name": "HSE06, without phonons or spin–orbit coupling", "program": "dft", "known_error": "We have no test on such magnets, and in our tests on four magnetic dioxides of actinides HSE06 missed the measured gap by 0.3 eV on average."}, "notes": ["The least direct gap is taken within one spin.", "HSE06's band edges were sought on its k-mesh, at points where the ground state's bands lie at or near their edges, and where its own levels pointed to a narrower gap. So a place that symmetry doesn't fix is usually taken from those bands, and is only rough.", "HSE06 with spin–orbit coupling isn't set up here for magnets.", "Spin–orbit coupling, which is left out, splits a partly filled f shell, and may change this gap markedly.", "Coordinates of k are in the reciprocal axes of the conventional cell.", "The remaining notes are on the crystal's structure and ground state.", "A partly filled 5f shell has several states in r²SCAN, and a calculation can end in one that is up to 0.1 eV per atom above the lowest, with another gap and another ranking of the magnetic orders.", "The ground state's moments on uranium and neptunium are the spins alone, without the orbital moments that spin–orbit coupling brings. The real moments on uranium and neptunium, and their order, may be quite different, or they may vanish.", "r²SCAN puts the filled 5f levels of uranium and neptunium too high and the empty ones too low, which can close a gap, and then makes its magnetic order unreliable.", "r²SCAN+rVV10 can give a metal moments that are too large, or that the real one lacks, and can choose the wrong order."], "caution": "Some of these results are doubtful; see the notes after them.", "structure": {"cell": {"a": 8.342, "b": 8.339, "c": 11.743}, "sites": [["Li", "4e", 0, 0.25, 0.6217], ["U", "4c", 0.25, 0.25, 0.25], ["Np", "4a", 0, 0, 0], ["Se", "8h", 0, 0.0149, 0.2479], ["Se", "8i", 0.2427, 0.25, 0.0091]], "relaxed_in": "r²SCAN+rVV10", "starting_structure": "a calculated one from the Alexandria database"}, "values": {"band_gap_eV": 1.29, "gap_type": "indirect, but nearly direct", "valence_top_at": "near k = (0.33, 0, 0)", "conduction_bottom_at": "Γ", "least_direct_gap_eV": 1.3, "least_direct_gap_at": "Γ", "band_gap_with_spin_orbit_eV": null}, "ground_state": {"method": "r²SCAN+rVV10", "program": "dft", "energy_above_hull_meV_per_atom": null, "band_gap_eV": 0.0, "band_gap_with_spin_orbit_eV": 0.0, "magnetic_order": "ferromagnetic"}, "notes_on_the_results": {"notes": ["At their nearest, the two edges' k-points lie 0.25 Å⁻¹ apart.", "Both edges belong to the majority spin.", "HSE06's state is the lower of two that were found with the d or f orbitals filled differently, by 15 meV per atom.", "The structure was relaxed as a metal's, since r²SCAN+rVV10 leaves it no gap.", "The remaining notes are on the crystal's structure and ground state.", "Spin–orbit coupling takes the ground state's density of states at the Fermi level from 0.18 to 0.22 per eV per atom. The coupling's change in the states at the Fermi level is only rough, above all near a band's edge, since its tetrahedra aren't corrected for the bands' curvature. The states vary steeply with energy near the Fermi level, so their average can be far from the density at that level itself.", "Spin–orbit coupling's changes are from two runs, with it and without it. The run without it is a repeat from larger moments, since a first one ended in another state. The run without it has the ground state's energy to within 3 meV per atom, and no repeat with it ended clearly lower, though a few starts can't rule out a lower state."]}, "run_times": {"this_property": ["HSE06 single point with band energies (14 atoms, 48 k-points, bands at 6 k-points, spin-polarised): 3.4 h on 16 vCPUs (Intel Xeon).", "HSE06 single point with band energies (14 atoms, 48 k-points, bands at 6 k-points, spin-polarised): 30 min on 32 vCPUs (Intel Xeon).", "PBEsol+U single point, 2 runs (14 atoms, 2×2×2 k-mesh, spin-polarised): 39 to 63 s each on 4 vCPUs (Intel Xeon).", "PBEsol+U search for the lowest filling of the orbitals (14 atoms, 2×2×2 k-mesh, spin-polarised, light settings): 7.5 min on 4 vCPUs (Intel Xeon).", "Together these used 72 vCPU-hours."]}}